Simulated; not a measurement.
{"subject": "AlP with C on 3.12% of the P sites (7.6×10²⁰ cm⁻³)", "series": ["Dopants on 3.12% of the P sites of AlP (7.6×10²⁰ cm⁻³)", "C on P in AlP"], "host": {"name": "AlP", "space_group": "F-43m", "conventional_vectors_ang": {"a": [5.478, 0.0, 0.0], "b": [0.0, 5.478, 0.0], "c": [0.0, 0.0, 5.478]}, "about": "Its lattice was relaxed beforehand in our DFT code, with r²SCAN.", "conduction_edge_at": "X", "valence_edge_at": "Γ"}, "cell": {"about": "One neutral dopant in a periodic cell with the undoped lattice, so the dopants form an ordered array, all of them substitutional, with no pairs, clusters or compensating defects. It doesn't show whether so much can be dissolved, or how much of it would be active in a real sample. In particular, one neutral dopant can't form a negative DX centre by taking another's electron.", "formula": "Al32P31C", "nearest_dopants_apart_ang": 11.0, "vectors_ang": [[10.957, 0.0, 0.0], [0.0, 10.957, 0.0], [0.0, 0.0, 10.957]]}, "structure": {"method": "r²SCAN in VASP 6.6.1 (our patched build), on a k-mesh of 3×3×3, through Γ, with our own optimiser. PBEsol first relaxed 6 starts with no symmetry in a cell of 64 atoms: the dopant on its site, with its neighbours moved out or in, with a bond broken in either of two ways, and shaken. r²SCAN then relaxed the lowest few there, each with the symmetry that it nearly had, and the best once more with no symmetry and a bond stretched. A form with less symmetry is taken only if it's lower by about 0.03 eV. In r²SCAN, a dopant whose valence differs from the replaced atom's began with a moment, and unless one is given lost it, or was lower without it. A hybrid's own relaxation, which wasn't run, might trap a carrier that this leaves free.", "site": "P site, beside 4 Al", "point_group": "-43m", "keeps_the_site's_symmetry": true, "dopant's_move_ang": 0.0, "bonds_ang": ["Al 2.012", "Al 2.012", "Al 2.012", "Al 2.012"], "the_replaced_atom's_bonds_ang": ["Al 2.372", "Al 2.372", "Al 2.372", "Al 2.372"], "atoms_near_the_dopant_ang": ["C 0.000 0.000 0.000", "Al -1.162 -1.162 -1.162", "Al -1.162 1.162 1.162", "Al 1.162 -1.162 1.162", "Al 1.162 1.162 -1.162", "P -0.016 2.685 2.685", "P 0.016 2.685 -2.685", "P 0.016 -2.685 2.685", "P -0.016 -2.685 -2.685", "P 2.685 -0.016 2.685", "P 2.685 0.016 -2.685", "P 2.685 2.685 -0.016", "P 2.685 -2.685 0.016", "P -2.685 0.016 2.685", "P -2.685 -0.016 -2.685", "P -2.685 2.685 0.016", "P -2.685 -2.685 -0.016"]}, "lattice_strain": {"method": "r²SCAN in VASP 6.6.1 (our patched build): the doped cell's stress, less the undoped cell's and corrected for the plane waves' cutoff and the forces left on its atoms, over the host's stiffness. This is the strain that would free the cell, to first order, averaged over the dopant's orientations. It includes the free carriers' own effect. The bands below are at the undoped lattice, and the gap's further change is the undoped host's under this strain, in r²SCAN.", "known_error": "Against measured lattices, for 17 dopants in Si, Ge, diamond, GaAs, GaSb and two oxides, the median error in the strain over the dopants' density was 0.25 Å³, or 9%, with every sign right, which passed our check. In those oxides, Nb's in SrTiO₃ was 1% too large, and Sn's in In₂O₃ 37% too small. It has no layered host.", "mean_linear_strain_percent": -0.533, "linear_strain_over_the_dopants'_density_ang3": -7.01, "gap's_further_change_eV": -0.029}, "bands": {"method": "Each method is a self-consistent run in VASP 6.6.1 (our patched build) on the structure above, with a Gaussian smearing of 0.08 eV and no spin–orbit coupling. Our own script unfolds its orbitals by projecting them on the host's Bloch states. A doped cell's band edge is where most of the weight of the host's edge state has gone, so the dopant's own states may lie in the gap beyond it. Where the dopant splits degenerate states, an edge or valley is the mean of those that fold onto one k-point of the cell. Changes are from the same cell with no dopant, and an edge's own shift is against the mean potential at the cores of the host's atoms beyond the dopant's neighbours. A share on an atom is that of the weight within all the atoms' spheres. Carriers count as free where over half of their orbital (or 35%, if that gives a whole number of them) lies on the host's few states nearest the edge, or nearly all on its nearest dozen, and the edge itself holds some. Two filled orbitals that share one such state evenly count as one. The plane waves reach 430 eV, with the PAW files Al_GW, C_GW and P_GW. The undoped host's Fermi surface for that many carriers comes from fine k-meshes of its primitive cell, in the same method, at 0 K, and gives the rigid bands' values. The unfolded band's shift and slope at 4 pairs of k-points then give the values with the dopant, and those with the same carriers in a uniform background in its place. Those points lie away from the array's Bragg planes, on HSE06's surface for the nearest of 0.5, 1, 2 or 3 carriers in the cell. An ordered array also slows an orbital just by mixing in the host's states that it folds nearby, as a random alloy wouldn't. So the slope is divided by that which the same mixture of up to 14 of the nearest would have in the rigid bands. The Fermi level and the edges keep the array's repulsion between those states, except among nearly level ones, whose mean is taken. The optical mass is ne²/ε₀ωp², with ωp unscreened, so a measured plasma edge lies lower by about √ε∞. It has no enhancement by phonons. None of these functionals has the carriers' dynamical screening, which narrows a real doped crystal's gap, and only the hybrid has part of their exchange. The array folds host states near the valence edge onto each other, and the dopant's self-consistent potential mixes them. The scattering potential is the root-mean-square matrix element between those that first become nearly level, about 0.15 eV from the edge and 0.57 Å⁻¹ apart, times the cell's volume. Where a second band is nearly level at the same wavevector, the mean includes the element with it too, which may be zero by symmetry. In the Born approximation the rate of scattering between them goes as its square. It isn't a mobility, and says nothing of scattering between other states. It's left out where the dopant mixes them strongly with further levels.", "known_error": "The masses missed our check against measured plasma energies: for 10 pairs of host and dopant, HSE06's median error was 32%, and the meta-GGAs' 19 to 34%. In HSE06, Mo in In₂O₃ got no mass, and counts as a miss. P in Ge was within 1%, Sn in In₂O₃ about 10% too light, C in GaAs 45% too heavy, and Nb in SrTiO₃ 65% too light. Two labs' masses for Al in ZnO themselves differ by a factor of 1.8. The rise of the absorption edge, or of the Fermi level over the valence edge, missed our check: for 10 donors in oxides and GaN, HSE06's was always above the measured one, by a median of 0.24 eV, or 82%, and the meta-GGAs' by 0.23 to 0.29 eV. It had the right order in 39 of the 41 pairs of one lab's samples that differ by over 0.05 eV. The gap's narrowing by carriers missed our check: for Si in β-Ga₂O₃ and Zn in GaAs, HSE06 gave only about 12% of that inferred from measurements, and the meta-GGAs about 5%. In our tests on F in ZnO and Al in Si, a cutoff of 620 eV with finer grids moved the meta-GGAs' change of gap, Fermi level and mass by at most 1%. For Al in 54 atoms of Si, a finer k-mesh moved HSE06's by 3%, 1% and under 1%. The array's shape matters. For 147 dopants in two shapes of cell, scaled to one concentration, r²SCAN's change of gap differed by a median of 0.012 eV (28% of it), and for one in ten by over 0.04 eV, or more than its own size. Between two shapes of cell, for 120 donors and acceptors in r²SCAN, the dopant's effect on the Fermi level differed by a median of 0.006 eV (2% of its depth), and for one in ten by over 0.04 eV (9%). Its effect on the mass differed by under 4% of the mass for nine in ten.", "HSE06, a screened hybrid": {"k_mesh": "2×2×2, shifted off Γ", "spin": "It was run without spin.", "outcome": "Each dopant gives 1 free hole to the host's valence band, or 7.6×10²⁰ cm⁻³.", "undoped_gap_eV": 2.285, "gap_change_eV": -0.035, "conduction_edge": {"shift_eV": 0.064, "weight_kept_percent": 99, "on_the_dopant_percent": 0.7, "split_between": [{"shift_eV": 0.031, "weight_percent": 66}, {"shift_eV": 0.131, "weight_percent": 33}]}, "valence_edge": {"shift_eV": 0.099, "weight_kept_percent": 99, "on_the_dopant_percent": 2.1}, "free_holes": {"with_the_dopant": {"fermi_level_below_the_valence_edge_eV": 0.13, "fermi_level_below_the_conduction_edge_eV": 2.38, "optical_mass_in_electron_masses": 0.611, "unscreened_plasma_energy_eV": 1.31}, "undoped_in_a_uniform_background": {"gap_change_eV": 0.005, "fermi_level_below_the_valence_edge_eV": 0.139, "optical_mass_in_electron_masses": 0.602, "unscreened_plasma_energy_eV": 1.32}, "undoped_with_rigid_bands": {"fermi_level_below_the_valence_edge_eV": 0.134, "optical_mass_in_electron_masses": 0.606, "unscreened_plasma_energy_eV": 1.32, "states_at_the_fermi_level_per_eV_cm3": 8.2e+21}}, "band_at_the_fermi_surface": {"slope_over_the_undoped_band's": 0.99, "at_each_pair_of_k_points": [0.99, 0.99, 0.99, 0.99], "with_only_the_seven_nearest_put_down_to_the_array": 0.99, "with_the_array's_own_slowing": 0.97, "weight_kept_percent": 97, "on_the_dopant_percent": 1.8, "mostly_in_its_shell": "p", "on_the_replaced_atom_when_undoped_percent": 2.6}, "scattering_potential_for_holes_eV_ang3": 36.0}, "r²SCAN, a meta-GGA": {"k_mesh": "6×6×6, shifted off Γ", "spin": "It was run without spin.", "outcome": "Each dopant gives 1 free hole to the host's valence band, or 7.6×10²⁰ cm⁻³.", "undoped_gap_eV": 1.933, "gap_change_eV": -0.011, "conduction_edge": {"shift_eV": 0.065, "weight_kept_percent": 99, "on_the_dopant_percent": 0.8, "split_between": [{"shift_eV": 0.035, "weight_percent": 66}, {"shift_eV": 0.126, "weight_percent": 33}]}, "valence_edge": {"shift_eV": 0.076, "weight_kept_percent": 99, "on_the_dopant_percent": 2.3}, "free_holes": {"with_the_dopant": {"fermi_level_below_the_valence_edge_eV": 0.121, "fermi_level_below_the_conduction_edge_eV": 2.043, "optical_mass_in_electron_masses": 0.645, "unscreened_plasma_energy_eV": 1.28}, "undoped_in_a_uniform_background": {"gap_change_eV": 0.027, "fermi_level_below_the_valence_edge_eV": 0.129, "optical_mass_in_electron_masses": 0.635, "unscreened_plasma_energy_eV": 1.29}, "undoped_with_rigid_bands": {"fermi_level_below_the_valence_edge_eV": 0.129, "optical_mass_in_electron_masses": 0.632, "unscreened_plasma_energy_eV": 1.29, "states_at_the_fermi_level_per_eV_cm3": 8.5e+21}, "rigid_bands'_change_with_spin_orbit_coupling": {"fermi_level's_depth_eV": 0.019, "optical_mass_percent": 5}}, "band_at_the_fermi_surface": {"slope_over_the_undoped_band's": 0.98, "at_each_pair_of_k_points": [0.98, 0.98, 0.98, 0.98], "with_only_the_seven_nearest_put_down_to_the_array": 0.98, "with_the_array's_own_slowing": 0.96, "weight_kept_percent": 97, "on_the_dopant_percent": 2.0, "mostly_in_its_shell": "p", "on_the_replaced_atom_when_undoped_percent": 2.6}, "scattering_potential_for_holes_eV_ang3": 34.0}, "TASK, a meta-GGA made for band gaps": {"k_mesh": "6×6×6, shifted off Γ", "spin": "It was run without spin.", "outcome": "Each dopant gives 1 free hole to the host's valence band, or 7.6×10²⁰ cm⁻³.", "undoped_gap_eV": 2.492, "gap_change_eV": -0.014, "conduction_edge": {"shift_eV": 0.072, "weight_kept_percent": 99, "on_the_dopant_percent": 0.7, "split_between": [{"shift_eV": 0.038, "weight_percent": 66}, {"shift_eV": 0.138, "weight_percent": 33}]}, "valence_edge": {"shift_eV": 0.086, "weight_kept_percent": 99, "on_the_dopant_percent": 2.4}, "free_holes": {"with_the_dopant": {"fermi_level_below_the_valence_edge_eV": 0.123, "fermi_level_below_the_conduction_edge_eV": 2.601, "optical_mass_in_electron_masses": 0.634, "unscreened_plasma_energy_eV": 1.29}, "undoped_in_a_uniform_background": {"gap_change_eV": 0.03, "fermi_level_below_the_valence_edge_eV": 0.132, "optical_mass_in_electron_masses": 0.623, "unscreened_plasma_energy_eV": 1.3}, "undoped_with_rigid_bands": {"fermi_level_below_the_valence_edge_eV": 0.132, "optical_mass_in_electron_masses": 0.621, "unscreened_plasma_energy_eV": 1.3, "states_at_the_fermi_level_per_eV_cm3": 8.3e+21}}, "band_at_the_fermi_surface": {"slope_over_the_undoped_band's": 0.98, "at_each_pair_of_k_points": [0.97, 0.98, 0.98, 0.98], "with_only_the_seven_nearest_put_down_to_the_array": 0.98, "with_the_array's_own_slowing": 0.96, "weight_kept_percent": 97, "on_the_dopant_percent": 2.1, "mostly_in_its_shell": "p", "on_the_replaced_atom_when_undoped_percent": 2.6}, "scattering_potential_for_holes_eV_ang3": 35.0}, "LAK, a meta-GGA made for gaps and bonding": {"k_mesh": "6×6×6, shifted off Γ", "spin": "It was run without spin.", "outcome": "Each dopant gives 1 free hole to the host's valence band, or 7.6×10²⁰ cm⁻³.", "undoped_gap_eV": 2.399, "gap_change_eV": -0.013, "conduction_edge": {"shift_eV": 0.069, "weight_kept_percent": 99, "on_the_dopant_percent": 0.7, "split_between": [{"shift_eV": 0.042, "weight_percent": 66}, {"shift_eV": 0.123, "weight_percent": 33}]}, "valence_edge": {"shift_eV": 0.082, "weight_kept_percent": 99, "on_the_dopant_percent": 2.4}, "free_holes": {"with_the_dopant": {"fermi_level_below_the_valence_edge_eV": 0.12, "fermi_level_below_the_conduction_edge_eV": 2.506, "optical_mass_in_electron_masses": 0.675, "unscreened_plasma_energy_eV": 1.25}, "undoped_in_a_uniform_background": {"gap_change_eV": 0.025, "fermi_level_below_the_valence_edge_eV": 0.128, "optical_mass_in_electron_masses": 0.663, "unscreened_plasma_energy_eV": 1.26}, "undoped_with_rigid_bands": {"fermi_level_below_the_valence_edge_eV": 0.129, "optical_mass_in_electron_masses": 0.66, "unscreened_plasma_energy_eV": 1.26, "states_at_the_fermi_level_per_eV_cm3": 8.6e+21}}, "band_at_the_fermi_surface": {"slope_over_the_undoped_band's": 0.98, "at_each_pair_of_k_points": [0.97, 0.98, 0.98, 0.98], "with_only_the_seven_nearest_put_down_to_the_array": 0.97, "with_the_array's_own_slowing": 0.96, "weight_kept_percent": 97, "on_the_dopant_percent": 2.2, "mostly_in_its_shell": "p", "on_the_replaced_atom_when_undoped_percent": 2.6}, "scattering_potential_for_holes_eV_ang3": 34.0}, "agreement": "The methods agree on the number of free carriers. At the undoped lattice the gap narrows in HSE06, r²SCAN, TASK and LAK. Against the rigid bands', the optical mass changes by no more than 8% in HSE06, r²SCAN, TASK and LAK."}, "run_times": ["PBEsol relaxation of a doped cell in VASP, 6 runs (64 atoms): 176 to 463 s each on 8 vCPUs (AMD EPYC, Intel Xeon).", "r²SCAN relaxation of a doped cell in VASP (64 atoms): 553 s on 16 vCPUs (Intel Xeon).", "r²SCAN relaxation of a doped cell in VASP (64 atoms): 1,097 s on 32 vCPUs (AMD EPYC).", "r²SCAN bands of the doped cell in VASP (64 atoms): 489 s on 32 vCPUs (Intel Xeon).", "r²SCAN stress of the doped cell in VASP (64 atoms): 1,964 s on 16 vCPUs (AMD EPYC).", "r²SCAN stress of the undoped cell in VASP (64 atoms): 580 s on 32 vCPUs (AMD EPYC).", "r²SCAN bands of the undoped cell in VASP (64 atoms): 527 s on 32 vCPUs (Intel Xeon).", "r²SCAN bands of the undoped cell with carriers in a uniform background in VASP (64 atoms): 449 s on 32 vCPUs (AMD EPYC).", "TASK bands of the doped cell in VASP (64 atoms): 419 s on 32 vCPUs (AMD EPYC).", "TASK bands of the undoped cell in VASP (64 atoms): 328 s on 32 vCPUs (AMD EPYC).", "TASK bands of the undoped cell with carriers in a uniform background in VASP (64 atoms): 906 s on 32 vCPUs (Intel Xeon).", "LAK bands of the doped cell in VASP (64 atoms): 495 s on 32 vCPUs (AMD EPYC).", "LAK bands of the undoped cell in VASP (64 atoms): 385 s on 32 vCPUs (AMD EPYC).", "LAK bands of the undoped cell with carriers in a uniform background in VASP (64 atoms): 462 s on 32 vCPUs (AMD EPYC).", "HSE06 bands of the doped cell in VASP (64 atoms): 1,211 s on 32 vCPUs (Intel Xeon).", "HSE06 bands of the undoped cell in VASP (64 atoms): 1,948 s on 32 vCPUs (Intel Xeon).", "HSE06 bands of the undoped cell with carriers in a uniform background in VASP (64 atoms): 1,995 s on 32 vCPUs (AMD EPYC)."]}